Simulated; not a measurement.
{"formula": "Sr6ZnTc2O12", "space_group": "C2/m", "property": "relaxed structure and formation energy", "method": {"name": "r²SCAN", "program": "dft", "known_error": "On oxides and halides in our tests, it missed measured formation enthalpies by 0.07 eV per atom and volumes by 1% on average. Its competing phases and elements may have used any of our builds. Put on one zero, their energies agreed within 0.13 meV per atom in nine of ten, but about one magnetic run in fifty ended in another state."}, "notes": ["A learned potential took the relaxation's first steps, and DFT finished it. No distortion of lower symmetry was looked for, except any that an order of spins or orbitals brings, so the crystal may be unstable against one.", "The hull is built from a list of measured and predicted phases of these elements, in the same method. Most of those were relaxed by a learned potential and then loosely by DFT, which in a few left the potential's cell as it was.", "In our tests the cohesive energies of 22 transition metals missed by 0.4 eV per atom on average, and a compound carries its elements' errors in proportion.", "The density takes Tc's mass number as 98.", "A label such as Sr1 counts that element's sites, in the structure's order.", "The formation energy is relative to fcc Sr (ferromagnetic in r²SCAN, unlike the real metal; the moments lower that metal by about 8 meV per Sr atom), hcp Zn, hcp Tc and O₂ molecules.", "Our list of phases has no other structure of this formula, so none was compared.", "Technetium has no stable isotope, so this crystal is radioactive.", "r²SCAN can choose the wrong magnetic order, or give one to a crystal that really has none."], "caution": "Some of these results are doubtful; see the notes after them.", "structure": {"cell": {"a": 16.614, "b": 5.532, "c": 6.925, "beta": 113.55}, "sites": [["Sr", "4i", 0.1109, 0, 0.7069], ["Sr", "4i", 0.2071, 0, 0.2951], ["Sr", "4i", 0.4514, 0, 0.7116], ["Zn", "2a", 0, 0, 0], ["Tc", "4i", 0.3325, 0, 0.0013], ["O", "4e", 0.25, 0.25, 0], ["O", "4i", 0.0561, 0, 0.3322], ["O", "4i", 0.2798, 0, 0.6822], ["O", "4i", 0.3855, 0, 0.3175], ["O", "8j", 0.0877, 0.2596, 0.0007]], "relaxed_in": "r²SCAN", "before_relaxation": {"source": "a guess, made by putting other elements into another crystal's structure, and relaxing or resizing it with learned potentials", "space_group": "C2/m", "cell": {"a": 16.571, "b": 5.517, "c": 6.916, "beta": 113.46}, "sites": [["Sr", "4i", 0.1101, 0, 0.7071], ["Sr", "4i", 0.206, 0, 0.2959], ["Sr", "4i", 0.4521, 0, 0.7146], ["Zn", "2a", 0, 0, 0], ["Tc", "4i", 0.3298, 0, 0.0014], ["O", "4e", 0.25, 0.25, 0], ["O", "4i", 0.055, 0, 0.3304], ["O", "4i", 0.2776, 0, 0.6818], ["O", "4i", 0.3843, 0, 0.3184], ["O", "8j", 0.0884, 0.2609, 0.0015]]}}, "values": {"formation_energy_eV_per_atom": -2.551, "energy_above_hull_meV_per_atom": 0, "cohesive_energy_eV_per_atom": 5.35, "band_gap_eV": 0.34, "density_g_per_cm3": 5.57, "volume_Å3_per_atom": 13.89, "magnetic_order": "antiferromagnetic", "kind_of_order_is_decided_in_this_method": true, "net_moment_μB_per_formula_unit": 0.0, "dimensions_of_bonding": 3, "is_polar": false, "nearest_neighbours_Å": {"Tc–O": 1.88, "Zn–O": 2.04, "Sr–O": 2.38}, "neighbours": {"Sr1, Sr2 and Sr3": "9 O at 2.38 to 2.91 Å", "Zn": "6 O (4 at 2.04 and 2 at 2.11 Å) [ZnO₆ octahedron]", "Tc": "6 O at 1.88 to 2.03 Å [TcO₆ octahedron]", "O1": "2 Tc at 1.94 Å (180° apart) and 4 Sr (2 at 2.76 and 2 at 2.79 Å)", "O2": "1 Zn at 2.11 Å and 5 Sr at 2.38 to 2.78 Å", "O3": "1 Tc at 2.03 Å and 5 Sr (1 at 2.46 and 4 at 2.77 to 2.88 Å)", "O4": "1 Tc at 2.01 Å and 5 Sr at 2.50 to 2.91 Å", "O5": "1 Tc at 1.88 Å, 1 Zn at 2.04 Å (Tc–O–Zn 179°) and 4 Sr at 2.63 to 2.70 Å"}, "shortest_distances_of_other_pairs_Å": {"Sr–Zn": 3.22, "Sr–Tc": 3.33, "Sr–Sr": 3.65, "Tc–Tc": 3.89, "Zn–Tc": 3.93}, "lowest_mixture_of_other_formulas": [{"formula": "Sr2TcO4", "space_group": "I4/mmm", "share_of_atoms": 0.4, "formation_energy_eV_per_atom": -2.622, "structure_is_from": "the Materials Project"}, {"formula": "Sr11Tc4O24", "space_group": "I4_1/a", "share_of_atoms": 0.371, "formation_energy_eV_per_atom": -2.546, "structure_is_by_analogy": true}, {"formula": "SrZnO2", "space_group": "Pnma", "share_of_atoms": 0.191, "formation_energy_eV_per_atom": -2.323, "structure_is_from": "the Materials Project"}, {"formula": "SrO", "space_group": "Fm-3m", "share_of_atoms": 0.038, "formation_energy_eV_per_atom": -2.976, "structure_is_from": "the Materials Project"}], "energy_above_that_mixture_meV_per_atom": -1}, "notes_on_the_results": {"notes": ["Through its 9 O, Sr1 shares faces with 5 Sr, 1 Zn and 3 Tc, edges with 4 Sr, and corners with 8 Sr and 1 Zn. Through its 9 O, Sr2 shares faces with 5 Sr, 1 Zn and 3 Tc, edges with 4 Sr, and corners with 8 Sr and 1 Tc. Through its 9 O, Sr3 shares faces with 5 Sr, 2 Zn and 2 Tc, edges with 4 Sr, and corners with 8 Sr and 1 Tc. Through its 6 O, Zn shares faces with 8 Sr, and corners with 2 Sr and 4 Tc. Through its 6 O, Tc shares faces with 8 Sr, and corners with 2 Sr, 2 Zn and 2 Tc (Tc–O–Tc 180°).", "The relaxed crystal is itself among the listed phases, one built by analogy with a form of Sr₆ZnRu₂O₁₂.", "In its magnetic order, a distortion strains the crystal by up to 1.0% and shifts atoms by up to 0.02 Å, which is averaged out in the structure that is given. Before that averaging, Tc has 6 O at 1.86 to 2.03 Å.", "Whether the band gap is direct is left open, since the calculated cell, of 42 atoms, is nearly 6 copies of a smaller one, whose bands it folds together.", "Without a U, the gap in r²SCAN of a compound with moments on an open d shell can be several times too narrow."]}, "run_times": {"relaxation_and_ground_state": ["The learned potential PET-MAD, first guess at the structure, which DFT may not use (21 atoms): 17 s on 4 vCPUs (AMD EPYC).", "r²SCAN single point, 2 runs (21 atoms): 20 s (32 k-points, spin-polarised) and 22 s (72 k-points, light settings) on 4 vCPUs.", "r²SCAN single point, 19 runs (spin-polarised): from 10 s (21 atoms, 72 k-points, light settings) to 4.6 min (42 atoms, 180 k-points) on 16 vCPUs, summing to 11 min.", "r²SCAN relaxation, 3 runs (spin-polarised): from 38 s (21 atoms, 144 k-points, 6 steps) to 77 s (42 atoms, 100 k-points, 6 steps) on 16 vCPUs (AMD EPYC), summing to 2.8 min.", "r²SCAN single point with band energies, 3 runs (42 atoms, 100 k-points, spin-polarised): from 40 s (bands at 15 k-points) to 2.6 min (bands at 156 k-points) on 16 vCPUs (AMD EPYC), summing to 5.1 min.", "Together these used 5.2 vCPU-hours."]}}